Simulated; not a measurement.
{"formula": "TiTaRhPt", "space_group": "I-4m2", "property": "relaxed structure and formation energy", "method": {"name": "r²SCAN", "program": "dft", "known_error": "On alloys and other crystals with few anions or none in our tests, it missed measured formation enthalpies by 0.05 eV per atom and volumes by 1.5% on average. Its competing phases and elements may have used any of our builds. Put on one zero, their energies agreed within 0.13 meV per atom in nine of ten, but about one magnetic run in fifty ended in another state."}, "notes": ["A learned potential took the relaxation's first steps, and DFT finished it. No distortion of lower symmetry was looked for, except any that an order of spins or orbitals brings, so the crystal may be unstable against one.", "The values with spin–orbit coupling rest on a further run, with no atom moved. All the others leave it out.", "The hull is built from a list of measured and predicted phases of these elements, in the same method. Most of those were relaxed by a learned potential and then loosely by DFT, which in a few left the potential's cell as it was.", "In our tests the cohesive energies of 22 transition metals missed by 0.4 eV per atom on average, and a compound carries its elements' errors in proportion.", "The states at the Fermi level are averaged over about 0.1 eV.", "Our list of phases has no other structure of this formula, so none was compared."], "structure": {"cell": {"a": 3.856, "c": 8.342}, "sites": [["Ti", "2a", 0, 0, 0], ["Ta", "2c", 0, 0.5, 0.25], ["Rh", "2d", 0, 0.5, 0.75], ["Pt", "2b", 0, 0, 0.5]], "relaxed_in": "r²SCAN", "before_relaxation": {"source": "a calculated one from the Alexandria database", "space_group": "I-4m2", "cell": {"a": 3.885, "c": 8.373}, "sites": [["Ti", "2a", 0, 0, 0], ["Ta", "2c", 0, 0.5, 0.25], ["Rh", "2d", 0, 0.5, 0.75], ["Pt", "2b", 0, 0, 0.5]]}}, "values": {"formation_energy_eV_per_atom": -0.668, "energy_above_hull_meV_per_atom": 107, "cohesive_energy_eV_per_atom": 6.61, "band_gap_eV": 0.0, "states_at_fermi_level_per_eV_per_atom": 0.62, "unenhanced_sommerfeld_coefficient_mJ_per_K2_per_mol_of_atoms": 1.46, "density_g_per_cm3": 14.1, "volume_Å3_per_atom": 15.51, "magnetic_order": "none", "formation_energy_with_spin_orbit_eV_per_atom": -0.674, "band_gap_with_spin_orbit_eV": 0.0, "states_at_fermi_level_with_spin_orbit_per_eV_per_atom": 0.61, "dimensions_of_bonding": 3, "is_polar": false, "nearest_neighbours_Å": {"Ta–Rh": 2.73, "Ti–Pt": 2.73}, "neighbours": {"Ti": "4 Pt at 2.73 Å, 4 Ta at 2.84 Å and 4 Rh at 2.84 Å [cuboctahedron]", "Ta": "4 Rh at 2.73 Å, 4 Ti at 2.84 Å and 4 Pt at 2.84 Å [cuboctahedron]", "Rh": "4 Ta at 2.73 Å, 4 Ti at 2.84 Å and 4 Pt at 2.84 Å [cuboctahedron]", "Pt": "4 Ti at 2.73 Å, 4 Ta at 2.84 Å and 4 Rh at 2.84 Å [cuboctahedron]"}, "shortest_distances_of_other_pairs_Å": {"Ti–Ti": 3.86, "Ta–Ta": 3.86, "Rh–Rh": 3.86, "Pt–Pt": 3.86}, "lowest_mixture_of_other_formulas": [{"formula": "Ta2RhPt", "space_group": "P4/mmm", "share_of_atoms": 0.421, "formation_energy_eV_per_atom": -0.628, "structure_is_from": "Alexandria"}, {"formula": "Ti9Rh11", "space_group": "I4/m", "share_of_atoms": 0.263, "formation_energy_eV_per_atom": -0.842, "structure_is_from": "our own calculations"}, {"formula": "TiPt", "space_group": "P2_1/m", "share_of_atoms": 0.263, "formation_energy_eV_per_atom": -1.005, "structure_is_by_analogy": true}, {"formula": "Ta3Pt", "space_group": "Pm-3n", "share_of_atoms": 0.053, "formation_energy_eV_per_atom": -0.46, "structure_is_by_analogy": true}], "energy_above_that_mixture_meV_per_atom": 107}, "notes_on_the_results": {"notes": ["The formation energy is relative to ω-Ti (lower in r²SCAN than its usual form), bcc Ta, fcc Rh and fcc Pt.", "No lower state came from starting with parallel or opposed spins."]}, "run_times": {"relaxation_and_ground_state": ["The learned potential PET-MAD, first guess at the structure, which DFT may not use (4 atoms): 16 s on 4 vCPUs (Intel Xeon).", "r²SCAN single point, 8 runs: from 4 s (4 atoms, 600 k-points, light settings) to 27 s (8 atoms, 300 k-points, spin-polarised, light settings) on 4 vCPUs (AMD EPYC), summing to 99 s.", "r²SCAN relaxation (4 atoms, 600 k-points, 5 steps): 8 s on 4 vCPUs (AMD EPYC).", "r²SCAN relaxation (4 atoms, 3,456 k-points, 4 steps): 12 s on 16 vCPUs (AMD EPYC).", "r²SCAN single point with band energies (4 atoms, 800 k-points, bands at 301 k-points): 13 s on 4 vCPUs (AMD EPYC).", "r²SCAN single point with density of states (4 atoms, 3,087 k-points): 17 s on 4 vCPUs (AMD EPYC).", "r²SCAN+SOC single point with density of states (4 atoms, 3,087 k-points): 26 s on 16 vCPUs (AMD EPYC).", "Together these used 20 vCPU-minutes."]}}